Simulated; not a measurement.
{"formula": "SiSe2", "space_group": "Ibam", "property": "vacancy", "of": {"defect": "Se vacancy", "charge": 0}, "method": {"name": "r²SCAN+rVV10 supercell, relaxed in a fixed cell", "program": "dft", "known_error": "In 25 pure metals the vacancy's energy was 0.3 eV from the measured one on average and up to 1.1 eV off, and five vacancies other than O's in compounds with a gap were 0.2 to 1.1 eV too low; no alloy or metallic compound was checked, and of magnetic compounds only two oxides, whose O vacancies were 0.3 and 0.9 eV too high."}, "notes": ["It is in a supercell of 72 atoms that repeats every 11.3 Å.", "In the compound the chemical potential of Se is at most its element's, and wherever it is lower, the vacancy costs less by as much.", "Only the neutral defect was calculated, though in a crystal with a gap a charged one may cost less.", "The remaining notes are on the crystal's structure and ground state.", "A real form can lie above another if it is made at high pressure or temperature. DFT can also misrank two forms, as r²SCAN puts rutile above anatase, and hcp Co above bcc.", "The gap in r²SCAN+rVV10 is typically 20 to 30% too narrow, by our tests."], "caution": "The crystal's structure or ground state is in some doubt; see the notes after the results.", "structure": {"cell": {"a": 5.999, "b": 9.57, "c": 5.849}, "sites": [["Si", "4a", 0, 0, 0.25], ["Se", "8j", 0.2146, 0.1244, 0]], "relaxed_in": "r²SCAN+rVV10", "starting_structure": "a measured one from the Crystallography Open Database"}, "values": {"formation_energy_with_its_atom_put_in_its_element_eV": 2.18, "the_same_with_no_atom_moved_eV": 3.15, "element_as": "trigonal Se (space group P3_121)", "change_of_net_moment_muB": 0.0}, "ground_state": {"method": "r²SCAN+rVV10", "program": "dft", "energy_above_hull_meV_per_atom": 15, "magnetic_order": "none"}, "notes_on_the_results": {"notes": ["Relaxing moves the nearest atoms: 2 Si by 0.02 Å outwards on average. The only distance that shortens by 0.4 Å or more, to under 3.6 Å, is Si–Si, from 2.92 to 2.35 Å.", "The crystal's gap in r²SCAN+rVV10 is 2.01 eV, and the vacancy leaves no level deep in it, and no free electrons or holes. Its filled levels lie in the valence band or near it, so any electrons that it frees lie that low, which doesn't rule out a deep donor.", "A learned potential (PET-OMat) gave DFT its first guess, and found no other low minimum by pushing the atoms around this vacancy. From the undistorted crystal, DFT reached the same energy.", "The remaining notes are on the crystal's structure and ground state.", "The crystal lies 15 meV per atom above another structure of this formula, one built by analogy with a form of SiS₂, in space group P2_1/c, whose strongest bonds, judged by their lengths, form layers."]}, "run_times": {"this_property": ["The learned potential PET-OMat, relaxations of a supercell with a vacancy (71 atoms, 1 defect position): 80 s on 16 vCPUs (Intel Xeon).", "r²SCAN+rVV10 relaxation in a fixed cell (71 atoms, 4 k-points, 5 steps): 3.6 min on 4 vCPUs (Intel Xeon 6975P-C).", "r²SCAN+rVV10 relaxation in a fixed cell (71 atoms, 4 k-points, 8 steps): 5 s on one H100 GPU.", "r²SCAN+rVV10 relaxation in a fixed cell (72 atoms, 4 k-points, 6 steps): 43 s on 16 vCPUs (AMD EPYC).", "r²SCAN+rVV10 single point, 8 runs: from 4 s (6 atoms, 48 k-points) to 8.6 min (71 atoms, 16 k-points) on 4 vCPUs, summing to 22 min.", "Together these used 2.2 vCPU-hours and 5 s of an H100.", "Its runs, timed or not, include those on the perfect crystal, but not any shared ones behind its element's energy."]}}